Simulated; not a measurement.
{"formula": "C12H12CaN2O8", "space_group": "P2_1/c", "property": "doping limits", "method": {"name": "r²SCAN+rVV10 supercells of the charged native defects, at one k-point, corrected for their size, and set against HSE06's band edges", "program": "VASP 6.6.1, with our DFT code for the band edges and the permittivity, and pydefect 0.10.1 for the correction", "known_error": "Where two crystals' limits differed by 0.75 eV or more, the one with the lower value had reached the higher measured carrier density in 26 of 26 p-type pairs, mostly against three oxides, and 36 of 47 n-type ones, and in wide gaps the limits can be too hopeful by 0.7 eV or more."}, "notes": ["A limit is the Fermi level at which the first of these native defects costs nothing, and says nothing of whether a dopant dissolves or is shallow.", "The remaining notes are on the crystal's structure and ground state.", "The gap in r²SCAN+rVV10 is typically 20 to 30% too narrow, by our tests."], "values": {"host_band_gap_eV": 3.89, "p_type_limit_above_valence_band_eV": null, "n_type_limit_below_conduction_band_eV": null, "growth_for_these_limits": "the one that needs the least gas", "are_only_lower_bounds": true}, "structure": {"cell": {"a": 7.77, "b": 9.825, "c": 8.766, "beta": 94.91}, "sites": [["Ca", "2a", 0, 0, 0], ["C", "4e", 0.0897, 0.2065, 0.3138], ["C", "4e", 0.1868, 0.5147, 0.9429], ["C", "4e", 0.1997, 0.1265, 0.4317], ["C", "4e", 0.2775, 0.5825, 0.0618], ["C", "4e", 0.3117, 0.194, 0.5384], ["C", "4e", 0.4025, 0.1232, 0.6541], ["O", "4e", 0.018, 0.1435, 0.2015], ["O", "4e", 0.0753, 0.1681, 0.8372], ["O", "4e", 0.2962, 0.5661, 0.5414], ["O", "4e", 0.4643, 0.5794, 0.2809], ["N", "4e", 0.3818, 0.5131, 0.1665], ["H", "4e", 0.1031, 0.5725, 0.8611], ["H", "4e", 0.2718, 0.6913, 0.0805], ["H", "4e", 0.3266, 0.1968, 0.0331], ["H", "4e", 0.3515, 0.5767, 0.4452], ["H", "4e", 0.38, 0.5162, 0.6113], ["H", "4e", 0.4903, 0.1707, 0.7405]], "relaxed_in": "r²SCAN+rVV10", "starting_structure": "a measured one from the Crystallography Open Database"}, "ground_state": {"method": "r²SCAN+rVV10", "program": "our DFT code", "energy_above_hull_meV_per_atom": 266, "magnetic_order": "none"}, "notes_on_the_results": {"notes": ["The limits are from vacancies of Ca, C, O, N and H; the vacancies of whole C₆NH₄O₃ and H₂O groups; interstitial Ca, C, O, N and H; the antisites Ca on C, Ca on O, Ca on N, Ca on H, C on Ca, C on O, C on N, C on H, O on Ca, O on C, O on N, O on H, N on Ca, N on C, N on O, N on H, H on Ca, H on C, H on O and H on N. Of the sites of C, O and H, only three each were calculated. Net charges are in brackets, with any spin. The elements' usual charges are no guide here, so each is taken with its electrons paired at growing charges of both signs, up to one that is too great for it, and beyond 4 only as far as its ions' full charges lead. One that involves only Ca keeps its usual charge, though. Unpaired electrons are tried where one of those states has a level for them. A listed state needn't be the defect's stable one anywhere in the gap, and at a high charge may include carriers that the host traps beside it. A defect that rebuilds its bonds in a way that wasn't calculated may cost less, which would make a limit too hopeful. No group was calculated as an interstitial. The supercell has 140 atoms, and its images lie 11.2 Å apart. There, at one mean-value k-point, away from Γ, VASP relaxed 492 defect structures with PBEsol, and then, with r²SCAN+rVV10, each defect's best at each charge that it held. A relaxation stops, often at its first step in the second functional, once it is predicted to gain under 4 meV more in the first or 8 meV in the second, and that gain is counted. One that runs out of steps may have up to 50 meV left. The size correction (after Kumagai and Oba) uses a static permittivity of 3.4 to 5.4 by axis.", "Aligned by the mean electrostatic potential, HSE06's valence-band top lies 0.49 eV below r²SCAN+rVV10's, and its conduction-band bottom 0.37 eV above r²SCAN+rVV10's, whose gap is 3.02 eV with the supercell's settings. HSE06 can make a gap this wide too narrow, and both limits too hopeful. In our tests the limits were up to 0.7 eV too hopeful in main-group oxides and nitrides, and the gaps fell shortest in salts, while those of titanates and a tantalate were about right. The chemical potentials are bounded by the crystal's competing phases, calculated in our DFT code with r²SCAN+rVV10 at 0 K, and by H₂, N₂ and O₂ at 1000 K and 1 bar, with free energies from CODATA and the NIST-JANAF tables. Any lower form of its own formula is ignored. These energies put the crystal 266 meV per atom above its competing phases of other formulas, so it is taken as level with them, which narrows the chemical potentials' range or fixes them. No growth is in equilibrium with so unstable a crystal. Its own atoms' chemical potentials are on average 0.27 eV higher than those that are used, and one element's may be many times that, which could shift a limit either way.", "p-type limit: not settled, since a calculation gave no energy for the C₆NH₄O₃ vacancy (3+), interstitial O (4+), Ca on C (2+), Ca on C (4+), Ca on O (4+), Ca on N (+), C on Ca (4+), C on H (3+), H on Ca (+), H on Ca (3+), H on C (3+) and H on N (2+), which might pin first. The structures that did settle put it at 4.80 eV or more, counted from the valence-band top into the gap. With the Fermi level at that value, the C₆NH₄O₃ vacancy (+) costs nothing. This is with chemical potentials, counted from the elements at 0 K, of −5.25 eV for Ca, 0.00 eV for C, −2.39 eV for O, −0.42 eV for N and −0.41 eV for H, in equilibrium with elemental C, solid CaCO₃ from the Materials Project, solid CaCO₃·6H₂O from the Materials Project, solid (NH₄)₂CO₃·H₂O from OQMD and solid (NH₄)₄(CO₃)(HCO₃)₂·H₂O from the Materials Project. By these energies the crystal can't form from H₂, N₂ and O₂ at 1000 K and 1 bar (−0.71 eV for H, −1.03 eV for N and −1.10 eV for O), so the growth that needs the least of those gases is taken, whether or not it is the best. For p-type doping it is usually the worst. The limit depends on how stable solid (NH₄)₂CO₃·H₂O really is, for which only a predicted structure was used.", "In that growth, with the Fermi level at the valence-band top, the formation energies, in the order in which the donors would pin it, are −4.80 eV for the C₆NH₄O₃ vacancy (+), −2.72 eV for H on O (+), −1.62 eV for the N vacancy (+), −1.17 eV for interstitial H (+), −1.60 eV for interstitial Ca (2+), −0.61 eV for C on N (+), −0.43 eV for N on C (+), 0.55 eV for Ca on H (2+, spin 1/2), 1.05 eV for Ca on O (3+, spin 1/2), 0.86 eV for C on H (2+, spin 1/2), 0.92 eV for Ca on O (2+), 0.81 eV for Ca on H (+), 0.87 eV for H on C (+), 0.88 eV for the H₂O vacancy (+, spin 1/2), 0.96 eV for interstitial Ca (+, spin 1/2), 1.12 eV for interstitial N (+), 2.71 eV for interstitial C (2+), 1.40 eV for N on O (+), 1.63 eV for C on H (+), 1.91 eV for the C vacancy (+, spin 1/2), 2.12 eV for O on H (+), 4.37 eV for interstitial O (2+), 2.28 eV for N on H (+, spin 1/2), 2.87 eV for Ca on O (+, spin 1/2), 3.55 eV for O on N (+), 3.84 eV for interstitial C (+, spin 1/2), 3.93 eV for interstitial O (+, spin 1/2), 7.45 eV for O on C (+, spin 1/2) and 9.43 eV for O on Ca (+, spin 1/2). Where a defect costs more at a greater charge, by these energies it never takes that charge with the Fermi level in the gap. For the H vacancy (+), interstitial C (4+), a lower form of interstitial H (+), a lower form of Ca on O (2+), Ca on N (3+), a lower form of Ca on H (+), Ca on H (3+), C on Ca (2+), C on O (2+), N on Ca (+) and a lower form of H on C (+) there is only a rough estimate from PBEsol, by which each would pin the Fermi level later. Around the C₆NH₄O₃ vacancy (+), its nearest H (at first 3.09 Å away) moves about 0.2 Å inwards, its 3 nearest O (at first 3.39 to 3.75 Å away) move about 0.05 Å inwards, its nearest N (at first 3.40 Å away) moves about 0.1 Å inwards, and its 4 nearest C (at first 3.56 to 3.73 Å away) move about 0.1 Å inwards, counted from where the group's middle was.", "n-type limit: not settled, since a calculation gave no energy for Ca on N (−), Ca on N (3−) and N on Ca (3−), which might pin first. The structures that did settle put it at 2.21 eV or more, counted from the conduction-band bottom into the gap. With the Fermi level at that value, C on N (−) costs nothing. This is in the same growth. The limit depends on how stable solid (NH₄)₂CO₃·H₂O really is, for which only a predicted structure was used.", "In that growth, with the Fermi level at the conduction-band bottom, the formation energies, in the order in which the acceptors would pin it, are −2.21 eV for C on N (−), −0.59 eV for H on N (2−), −0.23 eV for H on N (−, spin 1/2), −0.17 eV for O on H (−), 0.05 eV for N on O (−), 0.06 eV for H on C (−), 0.30 eV for the N vacancy (−), 0.36 eV for the H vacancy (−), 0.52 eV for H on O (−), 0.59 eV for interstitial H (−), 1.43 eV for the Ca vacancy (2−), 1.50 eV for the C vacancy (2−), 0.83 eV for the C vacancy (−, spin 1/2), 1.11 eV for H on Ca (−), 1.30 eV for interstitial N (−), 1.47 eV for N on C (−), 2.93 eV for O on C (2−), 1.60 eV for O on C (−, spin 1/2), 3.63 eV for interstitial C (2−), 2.82 eV for interstitial C (−, spin 1/2), 5.71 eV for C on O (2−), 3.60 eV for Ca on C (−, spin 1/2), 3.80 eV for C on H (−) and 3.99 eV for C on O (−, spin 1/2). Where a defect costs more at a greater charge, by these energies it never takes that charge with the Fermi level in the gap. For a lower form of interstitial C (2−), interstitial O (2−), interstitial N (3−), a lower form of C on O (2−), a lower form of C on H (−), O on Ca (2−), O on N (−), O on N (3−), N on Ca (−) and N on H (2−) there is only a rough estimate from PBEsol, by which each would pin the Fermi level later. C on N (−) has 1 O at 1.32 Å and 2 C at 1.42 Å, where N had 1 O at 1.32 Å and 2 C at 1.36 Å.", "The C vacancy (2+), the O vacancy (2+), the O vacancy (+), the N vacancy (3+), the N vacancy (2+), the H vacancy (3+), the H₂O vacancy (2+), interstitial N (3+), interstitial N (2+), interstitial H (3+), interstitial H (2+), C on O (4+), C on N (3+), C on N (2+), O on Ca (2+), O on C (2+), O on N (3+), O on N (2+), O on H (3+), O on H (2+), N on Ca (3+), N on C (3+), N on C (2+), N on O (3+), N on O (2+), N on H (2+), H on O (3+), H on O (2+), H on N (4+) and H on N (3+) are left out, since each doesn't hold that charge here, and takes electrons from the valence band or from distant atoms. The C vacancy (4−), the C vacancy (3−), the O vacancy (2−), the N vacancy (3−), the N vacancy (2−), the H vacancy (3−), the H vacancy (2−), the C₆NH₄O₃ vacancy (−), the H₂O vacancy (2−), the H₂O vacancy (−), interstitial C (4−), interstitial C (3−), interstitial O (4−), interstitial O (3−), interstitial H (3−), interstitial H (2−), Ca on C (2−), Ca on O (2−), Ca on H (−), C on Ca (2−), C on Ca (−), C on O (4−), C on O (3−), C on N (3−), C on N (2−), C on H (3−), C on H (2−), O on Ca (4−), O on Ca (3−), O on C (4−), O on C (6−), O on C (3−), O on C (5−), O on N (5−), O on N (4−), O on H (3−), O on H (2−), N on C (3−), N on C (2−), N on O (3−), N on O (2−), N on H (4−), N on H (3−), H on Ca (3−), H on Ca (2−), H on C (3−), H on C (2−), H on O (3−), H on O (2−), H on N (4−) and H on N (3−) are left out, since each doesn't hold that charge here, and gives electrons to the conduction band or to distant atoms. The H vacancy (2+), the Ca vacancy (−), the O vacancy (−) and Ca on O (−) are left out, since each gave no energy, so a limit may in truth lie deeper in the gap. Whether a defect holds a charge was tested only in PBEsol or r²SCAN, so a state that is left out might be held with the Fermi level between r²SCAN's band edge and HSE06's. One of the runs for each of the C vacancy (2+), the O vacancy (2+), the H vacancy (3+), interstitial C (2+), interstitial C (4+), interstitial O (2+), interstitial N (+), interstitial N (3+), interstitial H (3+), Ca on H (3+), C on Ca (2+), C on O (2+), C on O (4+), C on N (+), C on N (3+), O on Ca (2+), O on C (2+), O on H (+), O on H (3+), N on Ca (+), N on C (3+), N on O (+), N on O (3+), N on H (2+), H on C (+), H on O (+), H on O (3+), H on N (4+), the C vacancy (2−), the C vacancy (4−), interstitial C (2−), interstitial C (4−), interstitial O (2−), Ca on C (2−), Ca on O (2−), Ca on H (−), C on Ca (2−), C on H (−), O on Ca (2−), O on Ca (4−), O on C (2−), O on N (3−), O on H (3−), N on C (−), N on O (−), N on H (2−), N on H (4−), H on C (3−), H on O (−) and H on N (2−) gave no usable energy, so a cheaper form may have been missed. A hole or an electron in a wide orbital that is made of a band's own states is taken to move with that band's edge from r²SCAN to HSE06. The formation energies above include that change, which is 0.49 eV for the H₂O vacancy (+, spin 1/2), 0.37 eV for interstitial Ca (+, spin 1/2), 0.49 eV for O on Ca (+, spin 1/2), 0.37 eV for Ca on C (−, spin 1/2), 0.74 eV for C on O (2−), 0.74 eV for C on H (−), 0.74 eV for O on C (2−) and 0.74 eV for H on O (−)."]}, "run_times": {"this_property": ["Our DFT code, r²SCAN single point, 2 runs (70 atoms): 8 s (16 k-points) and 21 s (60 k-points) on 16 vCPUs (AMD EPYC).", "Our DFT code, r²SCAN single point with band energies, 4 runs (70 atoms): from 15 s (16 k-points, bands at 26 k-points) to 30 s (16 k-points, bands at 69 k-points) on 16 vCPUs, summing to 82 s.", "Our DFT code, HSE06 single point with band energies (70 atoms, 8 k-points, bands at 3 k-points): 2.9 min on 32 vCPUs (Intel Xeon).", "Our DFT code, r²SCAN DFPT Γ-point phonons, permittivity and Born charges with their ground state (70 atoms, 16 k-points, further k-points of its own for the field's response): 5.0 min on 16 vCPUs (Intel Xeon).", "pydefect, finite-size charge corrections, 395 runs: 2 to 5 s each on 4 vCPUs, summing to 17 min.", "Our DFT code, r²SCAN DFPT permittivity and Born charges with their ground state (70 atoms, 16 k-points, further k-points of its own for the field's response): 34 s on 16 vCPUs (Intel Xeon).", "Our DFT code, RPA@r²SCAN dielectric matrix at one q-point with its ground state (70 atoms, 1 k-point, 2,782 empty bands, 100 eV screening cutoff): 3.3 min on 16 vCPUs (Intel Xeon).", "Our DFT code, DD-RSH-CAM single point (70 atoms, 8 k-points): 2.2 min on 32 vCPUs (Intel Xeon).", "Our DFT code, DD-RSH-CAM's screened stand-in single point with band energies (70 atoms, 8 k-points, bands at 3 k-points): 4.3 min on 32 vCPUs (Intel Xeon).", "Its runs, timed or not, include those on the perfect crystal, and any on an element, but not those behind its hull of competing phases."]}}